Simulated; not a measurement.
{"formula": "ZrVSi2O7", "space_group": "C2", "property": "lattice thermal conductivity", "of": {"temperature_K": 300}, "method": {"name": "the phonons' Boltzmann equation with three-phonon, four-phonon and isotope scattering but none by spins, and wave-like tunnelling between branches, on forces from r²SCAN+U", "program": "The DFT code, phono3py 4.13 and FourPhonon 1.3, with our own scripts for the force constants", "known_error": "In our test of r²SCAN near 300 K on 44 crystals that are bonded in three dimensions, it lay typically 13% above single crystals' measured values and 50% above polycrystals', and one in ten was off by a factor of 2. None of those was a metal or a magnet, or held hydrogen."}, "notes": ["The crystal is taken as perfectly ordered, and any mixing of its elements on one kind of site, as in a solid solution, would usually lower the conductivity, and greatly if their masses differ widely.", "The conductivity is a mean over directions, for the perfect lattice as it is at 0 K, whether or not that survives to this temperature.", "The force constants were fitted to the forces in 70 randomly displaced supercells, with Born charges found by perturbation theory with PBEsol+U, on the crystal as relaxed in that, with a U of 2.4 eV on V.", "The forces are those of the antiferromagnetic state that was calculated, at 0 K. Heat that the spins carry is left out, and so is their scattering of phonons. That scattering would lower the lattice's part, above all where the spins are disordered. In our test at 300 K, MnF₂, MnO and MnTe, and NiO and Fe₂O₃ with a U, came out at 0.7 to 1.4 times their measured conductivities, but Cr₂O₃ at 3.4 times.", "The strongest bonds set the cubic forces' share, which says little of a loosely held atom.", "The carriers' medians are weighted by the heat that each mode carries, and that of the free path needn't be the product of the other two. These medians follow whichever modes still carry the heat, so more scattering can raise them.", "Branches are counted from the lowest at each wavevector.", "The phonons' mesh has 770 wavevectors, and a listed mode's share of the heat is that of all its equivalent wavevectors together. The modes nearest Γ also stand for the longer waves that the mesh misses, so their shares, and those of the lowest frequencies, depend on the mesh. The four-phonon rates are sampled at random, so the lifetime and share of a mode that is scattered mostly that way can be far off.", "Tunnelling between branches is in the conductivity, and is left out of the shares of the heat and of the medians.", "An element's sites are numbered in the order in which the structure lists them.", "The heat capacity and the diffusivity too are the vibrations' alone.", "Wavevectors q are in the reciprocal axes of the conventional cell. After ≡ comes the shortest equivalent one.", "The remaining notes are on the crystal's structure and ground state.", "In our tests on oxides, the gap in r²SCAN with a U missed measured ones by 0.5 eV on average, and was about as often too wide as too narrow.", "r²SCAN+U can choose the wrong magnetic order, or give one to a crystal that really has none."], "values": {"conductivity_W_per_m_K": 7.5, "conductivity_by_axis_W_per_m_K": {"a": 7.4, "b": 7.3, "c": 7.7}, "principal_conductivities_W_per_m_K": [7.2, 7.3, 8.1], "isotopically_pure_conductivity_W_per_m_K": 7.6, "conductivity_in_100_nm_grains_W_per_m_K": 4.8, "conductivity_by_axis_within_one_100_nm_grain_W_per_m_K": {"a": 5.1, "b": 4.2, "c": 4.9}, "frequency_below_which_heat_is_carried_in_100_nm_grains_cm-1": {"50%": 93, "90%": 296}, "percent_of_heat_by_the_lowest_three_branches_in_100_nm_grains": 69, "lattice_thermal_diffusivity_mm2_per_s": 3.2, "isochoric_heat_capacity_MJ_per_m3_K": 2.37, "heat_carriers": {"median_free_path_nm": 53, "median_speed_km_per_s": 3.7, "median_lifetime_ps": 11, "percent_of_heat_capacity_that_carries_half_the_heat": 0.7}, "frequency_below_which_heat_is_carried_cm-1": {"50%": 72, "90%": 224}, "percent_of_heat_by_frequency_cm-1": {"0 to 50": 26, "50 to 100": 44, "100 to 150": 11, "150 to 200": 7, "200 to 250": 4, "250 to 300": 2, "300 to 350": 2, "over 350": 4}, "percent_of_heat_by_branch": {"1": 38, "2": 27, "3": 15, "4": 2, "5": 3, "6": 2, "7 to 33": 13}, "modes_that_carry_the_most_heat": [{"branch": 1, "at": "q = (0, 1/5, 1/11)", "equivalent_wavevectors": 4, "frequency_cm-1": 34, "speed_km_per_s": 3.5, "lifetime_ps": 94, "percent_of_heat": 4.2}, {"branch": 1, "at": "q = (1/7, 1/5, 0)", "equivalent_wavevectors": 4, "frequency_cm-1": 41, "speed_km_per_s": 4.0, "lifetime_ps": 56, "percent_of_heat": 3.3}, {"branch": 3, "at": "q = (0, 0, 1/11)", "equivalent_wavevectors": 2, "frequency_cm-1": 51, "speed_km_per_s": 7.7, "lifetime_ps": 28, "percent_of_heat": 3.0}, {"branch": 2, "at": "q = (0, 1/5, 0)", "equivalent_wavevectors": 2, "frequency_cm-1": 40, "speed_km_per_s": 5.1, "lifetime_ps": 38, "percent_of_heat": 2.3}, {"branch": 1, "at": "q = (1/7, 1/5, −1/11)", "equivalent_wavevectors": 4, "frequency_cm-1": 51, "speed_km_per_s": 5.0, "lifetime_ps": 25, "percent_of_heat": 2.2}, {"branch": 1, "at": "q = (1/7, 0, 0)", "equivalent_wavevectors": 2, "frequency_cm-1": 33, "speed_km_per_s": 4.6, "lifetime_ps": 45, "percent_of_heat": 2.1}, {"branch": 2, "at": "q = (0, 0, 1/11)", "equivalent_wavevectors": 2, "frequency_cm-1": 33, "speed_km_per_s": 4.7, "lifetime_ps": 51, "percent_of_heat": 2.0}, {"branch": 2, "at": "q = (1/7, 0, −1/11)", "equivalent_wavevectors": 2, "frequency_cm-1": 34, "speed_km_per_s": 3.7, "lifetime_ps": 73, "percent_of_heat": 2.0}], "heat_capacity_weighted_anharmonic_linewidth_percent_of_frequency": 1.9, "cubic_forces_at_classical_thermal_displacements_percent_of_harmonic": 14, "four_phonon_percent_of_heat_carrying_phonons_scattering": 16, "tunnelling_percent_of_conductivity": 4}, "structure": {"cell": {"a": 6.561, "b": 8.528, "c": 4.719, "beta": 102.06}, "sites": [["Zr", "2a", 0, 0, 0], ["V", "2a", 0, 0.3752, 0], ["Si", "4c", 0.222, 0.6867, 0.4086], ["O", "2b", 0, 0.6827, 0.5], ["O", "4c", 0.112, 0.1853, 0.2823], ["O", "4c", 0.227, 0.8448, 0.2134], ["O", "4c", 0.2462, 0.5317, 0.2172]], "relaxed_in": "r²SCAN+U (U = 1 eV on V)", "starting_structure": "a calculated one from the Open Quantum Materials Database"}, "ground_state": {"method": "r²SCAN+U", "program": "dft", "energy_above_hull_meV_per_atom": 53, "magnetic_order": "antiferromagnetic"}, "notes_on_the_results": {"notes": ["The direction of the lowest principal value lies 31° from a.", "The conductivity would be 25% higher without four-phonon scattering, and unchanged in the relaxation-time approximation.", "Our own correction for the longest sound waves, which phono3py's mesh samples poorly, gives 15% of the conductivity.", "The grains' walls are taken to scatter every phonon. The conductivity in grains includes 0.33 W/(m K) of tunnelling, which was calculated again with the walls' scattering added to the modes' widths. The values by axis within one grain include tunnelling.", "Tunnelling isn't calculated again for the mean values without four-phonon scattering and with one isotope of each element, but is held at 0.33 W/(m K).", "By the fitted force constants, the lowest optical mode at Γ is 140 cm⁻¹, moving the atoms mostly along b, with 88% of its kinetic energy on O (67% on O1 and 12% on O3); and the lowest mode of the waves that double the cell, at q = (1, 0, 1/2) ≡ (0, 1, 1/2), is 67 cm⁻¹, with 62% of its kinetic energy on O (37% on O1 and 16% on O3), 17% on Zr and 11% on V. A mode can be low because its atoms are heavy, so these shares needn't show which atom is held most loosely.", "A separate calculation of its harmonic spectrum, by frozen waves, found no imaginary mode at its own wavevectors."]}, "run_times": {"this_property": ["Drawing of randomly displaced supercells: 2 s on 4 vCPUs (AMD EPYC).", "r²SCAN+U single point, 74 runs (spin-polarised): from 11 s (66 atoms, 4 k-points) to 57 s (110 atoms, 2×2×2 k-mesh) on 16 vCPUs, summing to 31 min.", "PBEsol+U single point (22 atoms, 36 k-points, spin-polarised): 22 s on 4 vCPUs (AMD EPYC).", "PBEsol+U single point (22 atoms, 144 k-points, spin-polarised): 23 s on 16 vCPUs (AMD EPYC).", "PBEsol+U relaxation (22 atoms, 36 k-points, spin-polarised, 6 steps): 17 s on 16 vCPUs (AMD EPYC).", "PBEsol+U single point with band energies, 2 runs (22 atoms, 144 k-points, spin-polarised): 23 s (bands at 15 k-points) and 36 s (bands at 107 k-points) on 16 vCPUs (AMD EPYC).", "PBEsol+U DFPT permittivity and Born charges with their ground state (22 atoms, 60 k-points, further k-points of its own for the field's response, spin-polarised): 52 s on 16 vCPUs (AMD EPYC).", "phono3py and FourPhonon, phonon Boltzmann transport with three-phonon scattering and randomly sampled four-phonon processes, after a fit of force constants to given forces (11 atoms, 770 three-phonon q-points): 5.4 min on 16 vCPUs (Intel Xeon).", "Together these used 10 vCPU-hours."]}}